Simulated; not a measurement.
{"formula": "Ag2NiCr2Se6", "space_group": "C2/m", "property": "magnetic ground state among collinear orders", "method": {"name": "r²SCAN", "program": "dft", "known_error": "On metals of V to Ni other than oxides and halides in our tests, it told rightly whether a magnet has a net moment or is an antiferromagnet in 82 of 96, made strong magnets' net moments 14% too large on average, and gave moments to 13 of 22 that have no magnetic order. Its competing phases and elements may have used any of our builds. Put on one zero, their energies agreed within 0.13 meV per atom in nine of ten, but about one magnetic run in fifty ended in another state."}, "notes": ["The moments are spins alone, and a site's is that within a sphere whose radius is about 0.4 of its atom's shortest bond.", "A label such as Se2 counts that element's sites, in the structure's order.", "Plain r²SCAN's moments in the antiferromagnetic metals that we tested were about right where the measured ones are large, but 1 to 2 μB too high where those are about 2 μB or less. Plain r²SCAN also gives moments, small or large, to many metals that have no magnetic order."], "caution": "Some of these results are doubtful; see the notes after them.", "structure": {"cell": {"a": 6.316, "b": 10.819, "c": 6.885, "beta": 106.41}, "sites": [["Ag", "4g", 0, 0.173, 0], ["Ni", "2c", 0, 0, 0.5], ["Cr", "4h", 0, 0.3341, 0.5], ["Se", "4i", 0.248, 0, 0.2923], ["Se", "8j", 0.2237, 0.1617, 0.7071]], "relaxed_in": "r²SCAN", "starting_structure": "a calculated one from the Alexandria database"}, "values": {"magnetic_order": "antiferromagnetic", "kind_of_order_is_decided_in_this_method": true, "net_moment_μB_per_formula_unit": 0.0, "site_moments_μB": {"Cr": [2.91, -2.91], "Se2": [0.08, -0.08]}, "list_of_orders": [{"order": "parallel spins (0.4 μB on Ni)", "energy_meV_per_magnetic_atom": 0}, {"order": "the ground state's order (spins opposed in none of the Cr–Cr pairs at 3.61 Å, all at 3.67 Å and none at 6.88 Å)", "energy_meV_per_magnetic_atom": 1.7}, {"order": "spins opposed in none of the Cr–Ni pairs at 3.59 Å, none of the Cr–Cr pairs at 3.61 Å, none at 3.67 Å and all at 6.88 Å (0.2 μB on Ni)", "energy_meV_per_magnetic_atom": 6.0}]}, "ground_state": {"method": "r²SCAN", "program": "dft", "energy_above_hull_meV_per_atom": 47}, "notes_on_the_results": {"notes": ["By their coarse meshes of k-points, the list's energies can be several meV off.", "Spins are opposed in all of the Cr–Cr pairs at 3.59 Å and in none at 3.64 Å. The spins form (010) layers 1.8 to 3.6 Å apart, two up and two down.", "This is the lowest state found from 21 collinear starts. The list's distances and energies, per Cr, are from rougher runs with fewer k-points, on the structure relaxed from parallel spins. With the two compared states relaxed and with the full k-points, this state lies 6.7 meV per Cr below parallel spins. The list leaves out further states, from +12.0 up.", "The ground state's bands, in r²SCAN, touch or overlap only slightly, and that functional can close a real gap."]}}